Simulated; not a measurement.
{"formula": "Ra2CaNpO6", "space_group": "C2/m", "property": "relaxed structure and formation energy", "method": {"name": "r²SCAN+U (U = 1 eV on Np)", "program": "dft", "known_error": "On 18 oxides and halides of Np and Pu in our tests, each left out of the fit of its elements' energies, it missed measured formation enthalpies by 0.04 eV per atom on average, but, partly against estimated enthalpies, it put some halides 0.05 to 0.27 too low."}, "notes": ["DFT took every step of the relaxation. No distortion of lower symmetry was looked for, except any that an order of spins or orbitals brings, so the crystal may be unstable against one.", "The values with spin–orbit coupling rest on a further run, with no atom moved and the spins started along c. All the others leave it out.", "The hull is built from a list of measured and predicted phases of these elements, in the same method. Most of those were relaxed by a learned potential and then loosely by DFT, which in a few left the potential's cell as it was.", "The energies of the metals with a U, and of O₂, F₂ and Cl₂, each have a shift that is fitted to measured formation enthalpies.", "A label such as O1 counts that element's sites, in the structure's order.", "The formation energy is relative to bcc Ra, fcc Ca, Np's fitted energy and O₂'s fitted energy.", "Nearly all the compounds of Ra from which the hull is built are copies of like elements' compounds, so a missing competing phase is likelier than usual.", "The moments on neptunium are the spins alone, without the orbital moment, which opposes the spin and is usually as large or larger. The real moments on neptunium, and their order, may be quite different, or they may vanish.", "Radium and neptunium have no stable isotopes, so this crystal is radioactive.", "Its gap is called direct or indirect in the zone of the magnetic cell, which is twice as large as the crystal's primitive cell and folds its bands.", "The formation energy isn't corrected for spin–orbit coupling.", "In our tests on NpO₂ and PuO₂, the gap in r²SCAN+U was 0.9 to 1.4 eV too narrow (against the measured gaps in McCleskey et al., J. Appl. Phys. 113, 013515, 2013).", "With spin–orbit coupling a gap in r²SCAN+U is usually too narrow, so it needn't be nearer the real one than the gap without.", "r²SCAN+U can choose the wrong magnetic order, or give one to a crystal that really has none."], "caution": "Some of these results are doubtful; see the notes after them.", "values": {"formation_energy_eV_per_atom": -3.242, "energy_above_hull_meV_per_atom": 0, "band_gap_eV": 3.16, "gap_is_direct": false, "least_direct_gap_eV": 3.17, "density_g_per_cm3": 8.18, "volume_Å3_per_atom": 16.74, "magnetic_order": "antiferromagnetic", "kind_of_order_is_decided_in_this_method": true, "net_moment_μB_per_formula_unit": 0.0, "band_gap_with_spin_orbit_eV": 2.72, "dimensions_of_bonding": 3, "is_polar": false, "nearest_neighbours_Å": {"Np–O": 2.07, "Ca–O": 2.32, "Ra–O": 2.88}, "neighbours": {"Ra": "12 O at 2.88 to 3.34 Å [RaO₁₂ cuboctahedron]", "Ca": "6 O at 2.32 Å [CaO₆ octahedron]", "Np": "6 O at 2.07 Å [NpO₆ octahedron]", "O1": "1 Np at 2.07 Å, 1 Ca at 2.32 Å and 4 Ra (1 at 2.88, 2 at 3.10 and 1 at 3.34 Å)", "O2": "1 Np at 2.07 Å, 1 Ca at 2.32 Å and 4 Ra at 2.97 to 3.23 Å"}, "shortest_distances_of_other_pairs_Å": {"Ra–Np": 3.78, "Ra–Ca": 3.78}, "lowest_mixture_of_other_formulas": [{"formula": "Ra2NpO5", "space_group": "C2/c", "share_of_atoms": 0.8, "formation_energy_eV_per_atom": -3.126, "structure_is_by_analogy": true}, {"formula": "CaO", "space_group": "Fm-3m", "share_of_atoms": 0.2, "formation_energy_eV_per_atom": -3.293, "structure_is_from": "the Materials Project"}], "energy_above_that_mixture_meV_per_atom": -82}, "structure": {"cell": {"a": 10.71, "b": 6.178, "c": 6.208, "beta": 125.39}, "sites": [["Ra", "4i", 0.25, 0, 0.7489], ["Ca", "2a", 0, 0, 0], ["Np", "2d", 0, 0.5, 0.5], ["O", "4i", 0.2645, 0, 0.2265], ["O", "8j", 0.0196, 0.2637, 0.2846]], "relaxed_in": "r²SCAN+U (U = 1 eV on Np)", "before_relaxation": {"source": "a guess, made by putting other elements into another crystal's structure, with its cell estimated from like compounds, by learned potentials and a fit to DFT's volumes", "space_group": "P2_1/c", "cell": {"a": 6.221, "b": 6.18, "c": 10.686, "beta": 125.36}, "sites": [["Ra", "4e", 0.2549, 0.0142, 0.7502], ["Ca", "2a", 0, 0, 0], ["Np", "2d", 0.5, 0, 0.5], ["O", "4e", 0.1984, 0.0098, 0.2659], ["O", "4e", 0.2824, 0.7171, 0.0352], ["O", "4e", 0.3224, 0.2448, 0.0372]]}}, "notes_on_the_results": {"notes": ["The lowest orders that were compared lie within 1 meV per magnetic atom of each other, so in this method the crystal would order only below about 10 K, if at all, unless other pairs of spins couple more strongly.", "The crystal's relaxation began in space group P2_1/c with 20 atoms in the primitive cell, and ended within 0.03 Å of the higher symmetry of space group C2/m.", "Through its 12 O, Ra shares faces with 6 Ra, 4 Ca and 4 Np, and corners with 12 Ra. Through its 6 O, Ca shares faces with 8 Ra, and corners with 6 Np. Through its 6 O, Np shares faces with 8 Ra, and corners with 6 Ca.", "No other structure of this formula was found to lie lower.", "Occupations of the f shells' natural orbitals, out of 1 for each spin, with U = 1 eV on Np: Np, majority 1.00, 0.37 × 3, 0.13 × 3 and minority 0.27 × 3, 0.13 × 3, 0.00. These 5f orbitals are found without spin–orbit coupling, which would mix them, so the real states are combinations of them.", "The electrons with a U may settle in several states, and this is the lowest that a search found in this cell."]}, "run_times": {"relaxation_and_ground_state": ["r²SCAN+U single point, 8 runs (20 atoms): from 23 s (36 k-points, light settings) to 2.4 min (36 k-points, spin-polarised) on 4 vCPUs (Intel Xeon), summing to 12 min.", "r²SCAN+U single point, 12 runs (spin-polarised): from 19 s (40 atoms, 12 k-points, light settings) to 1.9 min (20 atoms, 36 k-points) on 16 vCPUs, summing to 11 min.", "r²SCAN+U search for the lowest filling of the orbitals (20 atoms, 8 k-points, spin-polarised, light settings): 3.1 min on 4 vCPUs (Intel Xeon).", "r²SCAN+U search for the lowest filling of the orbitals (40 atoms, 9 k-points, spin-polarised, light settings): 40 s on 16 vCPUs (Intel Xeon).", "r²SCAN+U relaxation, 5 runs (spin-polarised): from 52 s (20 atoms, 120 k-points, 2 steps) to 20 min (40 atoms, 18 k-points, 13 steps) on 16 vCPUs, summing to 27 min.", "r²SCAN+U single point with band energies, 3 runs (20 atoms, spin-polarised): from 29 s (24 k-points, bands at 11 k-points) to 1.7 min (108 k-points, bands at 56 k-points) on 16 vCPUs, summing to 2.7 min.", "r²SCAN+U+SOC single point with band energies, 2 runs (20 atoms, 24 k-points): 64 s (bands at 11 k-points) and 17 min (with a search for the band edges over many further k-points) on 16 vCPUs.", "Together these used 17 vCPU-hours."]}}